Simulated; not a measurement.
{"formula": "Tl3U2NpS6", "space_group": "C2/m", "property": "band gap", "method": {"name": "HSE06, without phonons or spin–orbit coupling", "program": "dft", "known_error": "We have no test on such magnets, and in our tests on four magnetic dioxides of actinides HSE06 missed the measured gap by 0.3 eV on average."}, "notes": ["Whether the gap is direct is judged in the zone of the magnetic cell, which is twice as large as the crystal's primitive cell and folds its bands.", "Spin–orbit coupling, which is left out, may narrow or close this gap.", "In our tests on 202 insulators with thallium, it took 0.15 eV off the gap in the median, and up to 1.0.", "HSE06 with spin–orbit coupling isn't set up here for magnets.", "The remaining notes are on the crystal's structure and ground state.", "A partly filled 5f shell has several states in r²SCAN, and a calculation can end in one that is up to 0.1 eV per atom above the lowest, with another gap and another ranking of the magnetic orders.", "The ground state's moments on uranium and neptunium are the spins alone, without the orbital moments that spin–orbit coupling brings. The real moments on uranium and neptunium, and their order, may be quite different, or they may vanish.", "r²SCAN puts the filled 5f levels of uranium and neptunium too high and the empty ones too low, so the real gap may be much wider than r²SCAN's.", "The ground state's two gaps alone don't show whether spin–orbit coupling has inverted the bands.", "r²SCAN+rVV10 can choose the wrong magnetic order, or give one to a crystal that really has none."], "caution": "Some of these results are doubtful; see the notes after them.", "values": {"band_gap_eV": 0.81, "gap_type": "direct", "least_direct_gap_eV": 0.81, "band_gap_with_spin_orbit_eV": null}, "structure": {"cell": {"a": 7.066, "b": 12.224, "c": 7.856, "beta": 107.48}, "sites": [["Tl", "2a", 0, 0, 0], ["Tl", "4g", 0, 0.3342, 0], ["U", "4h", 0, 0.1673, 0.5], ["Np", "2d", 0, 0.5, 0.5], ["S", "4i", 0.2333, 0, 0.7029], ["S", "8j", 0.236, 0.3324, 0.7056]], "relaxed_in": "r²SCAN+rVV10", "starting_structure": "a calculated one from the Alexandria database"}, "ground_state": {"method": "r²SCAN+rVV10", "program": "dft", "energy_above_hull_meV_per_atom": 50, "band_gap_eV": 0.21, "band_gap_with_spin_orbit_eV": 0.11, "magnetic_order": "antiferromagnetic", "kind_of_order_is_decided_in_this_method": false}, "notes_on_the_results": {"notes": ["HSE06's state is the lower of two that were found with the d or f orbitals filled differently, by 2 meV per atom.", "The remaining notes are on the crystal's structure and ground state.", "A run with spin–orbit coupling can settle in several states, so it was started both afresh and from the saved density of a run without the coupling. The two ended 3 meV per uranium or Np atom apart, which is too close to rank. The values with the coupling are those of the start from the density, and the fresh start had no gap, or one under 0.05 eV. These starts can't rule out a still lower state. Each run that read the density was on the DFT code, and its time includes a repeat of the run that saved it.", "The magnetic order is undecided, since the states that were compared may fill their orbitals differently."]}, "run_times": {"this_property": ["HSE06 single point with band energies, 3 runs (24 atoms, 12 k-points, bands at 7 k-points, spin-polarised): 2.0 to 2.7 h each on 32 vCPUs (Intel Xeon), summing to 6.9 h.", "PBEsol+U single point, 2 runs (24 atoms, 4 k-points, spin-polarised): 44 s to 2.9 min each on 4 vCPUs (Intel Xeon).", "PBEsol+U search for the lowest filling of the orbitals (24 atoms, 4 k-points, spin-polarised, light settings): 7.2 min on 4 vCPUs (Intel Xeon).", "Together these used 221 vCPU-hours."]}}